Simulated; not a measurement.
{"formula": "COS", "space_group": "R3m", "property": "Raman spectrum", "method": {"name": "harmonic modes at Γ, from force constants by displacements in r²SCAN+rVV10, and Born charges and Raman tensors by perturbation theory in r²SCAN, with Placzek's formula for a powder's areas at 532 nm and 300 K, off resonance", "program": "The DFT code, with our own scripts for the modes, their symmetries and their areas", "known_error": "In our tests on 40 insulators, half of 110 measured Raman lines were met within 1.4%, and nine in ten within 7%; the line of largest area was the one that is measured strongest in 8 of 10 crystals (whose spectra we took from memory), and no efficiency was set against a measured one."}, "notes": ["Strongest means of largest area. Widths aren't calculated, and a narrow line may stand taller.", "Stability away from Γ wasn't calculated.", "The remaining notes are on the crystal's structure and ground state.", "In a crystal of molecules, the gap in r²SCAN+rVV10 was typically 35 to 45% narrower than by G₀W₀ in our tests."], "structure": {"cell": {"a": 6.016, "c": 5.821}, "sites": [["C", "3a", 0, 0, 0], ["O", "3a", 0, 0, 0.1992], ["S", "3a", 0, 0, 0.7324]], "relaxed_in": "r²SCAN+rVV10", "starting_structure": "a calculated one from the Materials Project"}, "values": {"lines_allowed_by_symmetry": 4, "strongest_line_cm-1": 109, "strongest_line_percent_of_area": 76, "strongest_line_efficiency_1e-9_per_cm_per_sr": 710, "total_efficiency_1e-9_per_cm_per_sr": 930, "lines": [{"frequency_cm-1": 109, "symmetry": "E", "area_percent_of_strongest": 100, "kinetic_energy_and_motion": "O 56%, S 41%; turns COS groups"}, {"frequency_cm-1": 521, "symmetry": "E", "area_percent_of_strongest": 5, "kinetic_energy_and_motion": "C 77%, O 18%; bends COS groups"}, {"frequency_cm-1": 889, "symmetry": "A1", "area_percent_of_strongest": 23, "kinetic_energy_and_motion": "S 45%, O 42%; stretches C–S"}, {"frequency_cm-1": 2046, "symmetry": "A1", "area_percent_of_strongest": 2, "kinetic_energy_and_motion": "C 68%, O 31%; stretches C–O"}], "optical_modes_by_where_symmetry_allows_them": {"Raman and infrared": "2A1 + 2E"}, "mean_electronic_permittivity": 2.53}, "ground_state": {"method": "r²SCAN+rVV10", "program": "dft", "energy_above_hull_meV_per_atom": 162, "magnetic_order": "none"}, "notes_on_the_results": {"notes": ["Polar modes are given at their transverse frequencies, with only the Raman area that is scattered near those. Their longitudinal and oblique waves scatter at other frequencies, up to 2135 cm⁻¹, and are left out of the lines, the total and the shares."]}, "run_times": {"this_property": ["r²SCAN+rVV10 finite-difference Γ-point phonons with their ground state (3 atoms, 160 k-points): 89 s on 4 vCPUs (AMD EPYC).", "r²SCAN DFPT permittivity and Born charges with their ground state (3 atoms, 160 k-points, 160-point k-mesh for the field's response in a reduced basis): 39 s on 4 vCPUs (AMD EPYC).", "r²SCAN DFPT Raman tensors and χ⁽²⁾ with their ground state (3 atoms, 4×4×4 k-mesh, 8×8×8 k-mesh for the field's response in a reduced basis): 78 s on 16 vCPUs (AMD EPYC).", "Together these used 29 vCPU-minutes."]}}